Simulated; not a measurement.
{"formula": "MnB", "space_group": "I4_1/amd", "property": "optical response and colour of a metal", "method": {"name": "r²SCAN", "program": "dft", "known_error": "In our tests on 21 metals, its reflectance near 633 nm missed the measured one by 4 percentage points in the median, but by 19 to 28 in copper, TiN and AuAl₂, and in an earlier test by 38 in VN."}, "notes": ["The spectrum is that of independent particles, without local fields or spin–orbit coupling. The free electrons' damping isn't calculated, but taken as 0.1 eV. The transitions between bands are smeared by 0.1 eV, and their lifetimes, which would smooth peaks and dips, are left out.", "A reflectance is a flat surface's at normal incidence, and the colour is that of its mirror reflection in daylight. They and ε are means over polarisations. The film is free-standing and has that mean ε, and the sunlight is AM1.5G. The sphere is far smaller than the wavelength, and a value for a range is a mean over photon energy.", "These are the figures of the magnetic order that is given, and can change much with that order. The plasma energy and colour can be far off if the moments are false.", "The lowest plasmon is taken as the first energy at which ε₁ rises through zero with an ε₂ under 2, or under 5 if that zero is sharp. The strongest peak of energy loss can lie far higher. Over 8 eV ε₁ often grazes zero, so the plasmon can be many eV wide, and another zero could have counted. Its energy hasn't been tested against measurement.", "The remaining notes are on the crystal's structure and ground state.", "r²SCAN can give a metal moments that are too large, or that the real one lacks, and can choose the wrong order."], "structure": {"origin_choice": 2, "cell": {"a": 2.962, "c": 15.304}, "sites": [["Mn", "8e", 0, 0.25, 0.0723], ["B", "8e", 0, 0.25, 0.2159]], "relaxed_in": "r²SCAN", "starting_structure": "a guess, made by putting other elements into another crystal's structure, and relaxing or resizing it with learned potentials"}, "values": {"unscreened_plasma_energy_of_free_electrons_eV": 3.42, "least_unscreened_plasma_energy_over_polarisations_eV": 2.91, "polarisation_of_plasmon_and_onset": "across c", "lowest_plasmon_eV": 10.71, "interband_onset_eV": null, "reflectance_percent": {"450 nm": 50, "550 nm": 55, "633 nm": 55, "650 nm": 55}, "permittivity_at_633_nm": {"ε1": 2.5, "ε2": 24}, "interband_ε2": {"0.5 eV": 49, "0.75 eV": 38, "1 eV": 34, "1.25 eV": 33, "1.5 eV": 28, "2 eV": 24, "3 eV": 13, "5 eV": 9.9}, "colour_CIELAB": {"L*": 79, "a*": -1, "b*": 4, "C*": 4}, "sunlight_absorbed_by_an_opaque_piece_percent": 44, "daylight_through_a_10_nm_film_percent": 21, "width_of_hyperbolic_range_eV": 0.0, "absorption_of_a_small_sphere_in_water_um2_per_um3": {"400 to 700 nm": 15, "700 to 1350 nm": 4.3}, "mean_interband_ε2_from_800_to_2500_nm": 35}, "ground_state": {"method": "r²SCAN", "program": "dft", "energy_above_hull_meV_per_atom": 12, "magnetic_order": "ferromagnetic"}, "notes_on_the_results": {"notes": ["The free electrons' plasma energy is 3.42 eV (3.6 across c and 2.9 along c). The plasmon is given for light polarised across c, where the crystal conducts best. That polarisation's ε₁ first rises through zero at 0.75 eV, but with an ε₂ of 35 that is too damped to count as a plasmon. The lowest zero that is sharp, or has little loss, is the plasmon at 10.71 eV. By axis, the lowest plasmons are: none under 8 eV (a zero at 0.75 eV is too damped) across c and 7.08 eV (a zero at 0.50 eV is too damped) along c.", "For light polarised across c, the ε₂ of the transitions between bands is already over 1 at 0.3 eV, the lowest energy that is looked at, so no onset is given. A clear window, in which it stays under 1 just above the plasmon, is looked for only where the plasmon lies under 5 eV.", "At 633 nm, by axis, ε is 4.5 + 24i across c and −1.6 + 25i along c. Depending on the polarisation, it reflects 54% across c and 59% along c, a contrast of 5 points.", "The absorption of a small sphere of it in water has no strong, clear peak between 0.5 and 5 eV, but rises to 48 μm² per μm³ by 5 eV. The sphere's plasmon needs ε₁ near −3.5 and a small ε₂.", "From 5.86 eV to 7.08 eV, ε₁ is negative for one polarisation and positive for another, and that is the widest of several such stretches. But to count as hyperbolic it has to be larger in size than ε₂ in both, and no such range is 0.05 eV wide. Within that stretch it comes nearest at 6.72 eV, where ε is 1.3 + 7.2i across c and −1.1 + 5.6i along c.", "The remaining notes are on the crystal's structure and ground state.", "The crystal lies 12 meV per atom above another structure of this formula, a measured one (COD 4003013) in space group Pnma."]}, "run_times": {"this_property": ["r²SCAN single point with independent-particle optics (8 atoms, 1,600 k-points, 45 empty bands, spin-polarised): 9.6 min on 4 vCPUs (AMD EPYC)."]}}